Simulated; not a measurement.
{"formula": "K2LiCdCl5", "space_group": "Cmc2_1", "property": "relaxed structure and formation energy", "method": {"name": "r²SCAN+rVV10", "program": "dft"}, "notes": ["A learned potential took the relaxation's first steps, and DFT finished it. No distortion of lower symmetry was looked for, except any that an order of spins or orbitals brings, so the crystal may be unstable against one.", "The hull is built from a list of measured and predicted phases of these elements, in the same method. Most of those were relaxed by a learned potential and then loosely by DFT, which in a few left the potential's cell as it was.", "A label such as K1 counts that element's sites, in the structure's order.", "The formation energy is relative to bcc K, bcc Li, hcp Cd and Cl₂ molecules.", "Our list of phases has no other structure of this formula, so none was compared.", "The gap of a halide in r²SCAN+rVV10 is typically 25 to 35% too narrow, by our tests."], "values": {"formation_energy_eV_per_atom": -1.981, "energy_above_hull_meV_per_atom": 12, "cohesive_energy_eV_per_atom": 3.24, "band_gap_eV": 4.32, "gap_is_direct": true, "least_direct_gap_eV": 4.32, "density_g_per_cm3": 2.77, "volume_Å3_per_atom": 24.94, "magnetic_order": "none", "dimensions_of_bonding": 3, "is_polar": true, "nearest_neighbours_Å": {"Li–Cl": 2.26, "Cd–Cl": 2.54, "K–Cl": 3.03}, "neighbours": {"K1": "8 Cl at 3.04 to 3.54 Å", "K2": "8 Cl at 3.03 to 3.66 Å", "Li": "4 Cl (1 at 2.26, 2 at 2.36 and 1 at 2.50 Å) [LiCl₄, with angles of 98 and 118°]", "Cd": "6 Cl at 2.54 to 2.72 Å [CdCl₆ octahedron, angles 83 to 98°]", "Cl1": "2 Li at 2.36 Å (118° apart), 1 Cd at 2.62 Å and 2 K at 3.45 and 3.66 Å", "Cl2": "2 Cd at 2.68 Å (98° apart) and 3 K (1 at 3.16 and 2 at 3.17 Å)", "Cl3": "1 Li at 2.50 Å, 2 Cd at 2.72 Å and 3 K (1 at 3.27 and 2 at 3.54 Å)", "Cl4": "1 Cd at 2.54 Å and 4 K (2 at 3.14 and 2 at 3.16 Å)", "Cl5": "1 Li at 2.26 Å and 4 K (2 at 3.03 and 2 at 3.04 Å)"}, "shortest_distances_of_other_pairs_Å": {"Li–Cd": 3.5, "K–Cd": 3.94, "K–Li": 3.95}, "lowest_mixture_of_other_formulas": [{"formula": "K4CdCl6", "space_group": "R-3c", "share_of_atoms": 0.407, "formation_energy_eV_per_atom": -2.081, "structure_is_from": "the Materials Project"}, {"formula": "KCdCl3", "space_group": "Pnma", "share_of_atoms": 0.37, "formation_energy_eV_per_atom": -1.818, "structure_is_from": "the Materials Project"}, {"formula": "LiCl", "space_group": "Fm-3m", "share_of_atoms": 0.222, "formation_energy_eV_per_atom": -2.126, "structure_is_from": "the Materials Project"}], "energy_above_that_mixture_meV_per_atom": 12}, "structure": {"cell": {"a": 4.037, "b": 17.561, "c": 12.661}, "sites": [["K", "4a", 0, 0.1057, 0], ["K", "4a", 0, 0.1289, 0.3716], ["Li", "4a", 0, 0.4439, 0.2404], ["Cd", "4a", 0, 0.2091, 0.6623], ["Cl", "4a", 0, 0.0606, 0.6446], ["Cl", "4a", 0, 0.2846, 0.0232], ["Cl", "4a", 0, 0.3088, 0.3036], ["Cl", "4a", 0, 0.353, 0.6812], ["Cl", "4a", 0, 0.5016, 0.4001]], "relaxed_in": "r²SCAN+rVV10", "before_relaxation": {"source": "a calculated one from the Alexandria database", "space_group": "Cmc2_1", "cell": {"a": 4.1, "b": 17.938, "c": 13.34}, "sites": [["K", "4a", 0, 0.1004, 0], ["K", "4a", 0, 0.1296, 0.3586], ["Li", "4a", 0, 0.436, 0.2341], ["Cd", "4a", 0, 0.2115, 0.648], ["Cl", "4a", 0, 0.0641, 0.6397], ["Cl", "4a", 0, 0.2821, 0.0131], ["Cl", "4a", 0, 0.3047, 0.2838], ["Cl", "4a", 0, 0.3537, 0.6707], ["Cl", "4a", 0, 0.4988, 0.3855]]}}, "notes_on_the_results": {"notes": ["Through its 4 Cl, Li shares edges with 2 Cd, and corners with 2 Li (Li–Cl–Li 118°). Through its 6 Cl, Cd shares edges with 2 Li and 2 Cd. That count leaves out K.", "No moments survive from a start with parallel spins.", "The band gap is direct, at Γ. The valence bands are as high at the zone-boundary point k = (0, 1, 0), to within 0.01 eV. Here k is in the reciprocal axes of the conventional cell."], "on_the_method": {"known_error": "On compounds with a large volume per atom in our tests, it missed measured formation enthalpies by 0.06 eV per atom and volumes by 1.7% on average. Its competing phases and elements may have used any of our builds. Put on one zero, their energies agreed within 0.13 meV per atom in nine of ten, but about one magnetic run in fifty ended in another state."}}, "run_times": {"relaxation_and_ground_state": ["The learned potential PET-MAD, first guess at the structure, which DFT may not use (18 atoms): 16 s on 4 vCPUs (AMD EPYC).", "r²SCAN+rVV10 single point (18 atoms, 24 k-points, spin-polarised): 63 s on 4 vCPUs (Intel Xeon).", "r²SCAN+rVV10 single point (18 atoms, 120 k-points): 16 s on 16 vCPUs (Intel Xeon).", "r²SCAN+rVV10 relaxation (18 atoms, 24 k-points, 6 steps): 9 s on 16 vCPUs (AMD EPYC).", "r²SCAN+rVV10 single point with band energies (18 atoms, 24 k-points, bands at 48 k-points): 13 s on 16 vCPUs (Intel Xeon).", "r²SCAN+rVV10 single point with band energies (18 atoms, 24 k-points, bands at 8 k-points): 26 s on 4 vCPUs (Intel Xeon).", "Together these used 17 vCPU-minutes."]}}